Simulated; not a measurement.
{"formula": "Rb2VCl5", "space_group": "Fmm2", "property": "relaxed structure and formation energy", "method": {"name": "r²SCAN+U+rVV10 (U = 1 eV on V)", "program": "dft", "known_error": "On oxides and halides with a U in our tests, it missed measured formation enthalpies by 0.03 eV per atom and volumes by 2% on average. Its competing phases and elements may have used any of our builds. Put on one zero, their energies agreed within 0.13 meV per atom in nine of ten, but about one magnetic run in fifty ended in another state."}, "notes": ["A learned potential took the relaxation's first steps, and DFT finished it. No distortion of lower symmetry was looked for, except any that an order of spins or orbitals brings, so the crystal may be unstable against one.", "The hull is built from a list of measured and predicted phases of these elements, in the same method. Most of those were relaxed by a learned potential and then loosely by DFT, which in a few left the potential's cell as it was.", "The energies of the metals with a U, and of O₂, F₂ and Cl₂, each have a shift that is fitted to measured formation enthalpies.", "A label such as Cl1 counts that element's sites, in the structure's order.", "The formation energy is relative to bcc Rb, V's fitted energy and Cl₂'s fitted energy.", "Our list of phases has no other structure of this formula, so none was compared.", "Its gap is called direct or indirect in the zone of the magnetic cell, which is twice as large as the crystal's primitive cell and folds its bands.", "In our tests on five chlorides and bromides, the gap in r²SCAN with a U was up to 1.5 eV too narrow.", "r²SCAN+U+rVV10 can choose the wrong magnetic order, or give one to a crystal that really has none."], "caution": "Some of these results are doubtful; see the notes after them.", "structure": {"cell": {"a": 10.192, "b": 10.597, "c": 9.04}, "sites": [["Rb", "8b", 0.25, 0.25, 0], ["V", "4a", 0, 0, 0.2107], ["Cl", "4a", 0, 0, 0.9664], ["Cl", "8c", 0, 0.2268, 0.2378], ["Cl", "8d", 0.2167, 0, 0.2811]], "relaxed_in": "r²SCAN+U+rVV10 (U = 1 eV on V)", "before_relaxation": {"source": "a calculated one from the Alexandria database", "space_group": "Fmm2", "cell": {"a": 10.191, "b": 11.434, "c": 9.594}, "sites": [["Rb", "8b", 0.25, 0.25, 0], ["V", "4a", 0, 0, 0.2276], ["Cl", "4a", 0, 0, 0.9948], ["Cl", "8c", 0, 0.2135, 0.2372], ["Cl", "8d", 0.2025, 0, 0.3273]]}}, "values": {"formation_energy_eV_per_atom": -1.869, "energy_above_hull_meV_per_atom": 69, "band_gap_eV": 1.64, "gap_is_direct": true, "least_direct_gap_eV": 1.64, "density_g_per_cm3": 2.72, "volume_Å3_per_atom": 30.51, "magnetic_order": "antiferromagnetic", "kind_of_order_is_decided_in_this_method": true, "net_moment_μB_per_formula_unit": 0.0, "dimensions_of_bonding": 3, "is_polar": true, "nearest_neighbours_Å": {"V–Cl": 2.21, "Rb–Cl": 3.32}, "neighbours": {"Rb": "10 Cl at 3.32 to 3.69 Å", "V": "5 Cl (1 at 2.21, 2 at 2.30 and 2 at 2.42 Å) [VCl₅ square pyramid]", "Cl1": "1 V at 2.21 Å and 4 Rb at 3.69 Å", "Cl2": "1 V at 2.42 Å and 4 Rb (2 at 3.34 and 2 at 3.49 Å)", "Cl3": "1 V at 2.30 Å and 4 Rb (2 at 3.32 and 2 at 3.69 Å)"}, "lowest_mixture_of_other_formulas": [{"formula": "Rb3V2Cl9", "space_group": "P6_3/mmc", "share_of_atoms": 0.583, "formation_energy_eV_per_atom": -1.888, "structure_is_by_analogy": true}, {"formula": "Rb3VCl6", "space_group": "P2_1/c", "share_of_atoms": 0.417, "formation_energy_eV_per_atom": -2.007, "structure_is_by_analogy": true}], "energy_above_that_mixture_meV_per_atom": 69}, "notes_on_the_results": {"notes": ["The crystal's relaxation moved far from the starting structure.", "Occupations of the d shells' natural orbitals, out of 1 for each spin, with U = 1 eV on V: V, majority 0.99 × 2, 0.29, 0.24, 0.21 and minority 0.23, 0.19, 0.14, 0.08, 0.07.", "The electrons with a U may settle in several states, and this is the lowest that a search found in this cell."]}, "run_times": {"relaxation_and_ground_state": ["The learned potential PET-OMat, first guess at the structure, which DFT may not use (8 atoms): 10 s on 4 vCPUs (AMD EPYC).", "r²SCAN+U+rVV10 single point, 13 runs: from 5 s (8 atoms, 45 k-points, spin-polarised, light settings) to 31 s (16 atoms, 32 k-points, spin-polarised, light settings) on 4 vCPUs, summing to 2.7 min.", "r²SCAN+U+rVV10 single point, 6 runs (spin-polarised): from 10 s (8 atoms, 192 k-points) to 19 s (16 atoms, 96 k-points) on 16 vCPUs (Intel Xeon), summing to 89 s.", "r²SCAN+U+rVV10 search for the lowest filling of the orbitals, 2 runs (spin-polarised, light settings): 36 s (16 atoms, 8 k-points) and 57 s (8 atoms, 16 k-points) on 4 vCPUs (Intel Xeon).", "r²SCAN+U+rVV10 relaxation, 2 runs (8 atoms, spin-polarised): 18 s (45 k-points, 2 steps) and 20 s (32 k-points, 8 steps) on 16 vCPUs (Intel Xeon).", "r²SCAN+U+rVV10 single point with band energies, 2 runs (16 atoms, 96 k-points, spin-polarised): 48 s (bands at 22 k-points) and 51 s (bands at 44 k-points) on 16 vCPUs (Intel Xeon).", "Together these used 78 vCPU-minutes."]}}